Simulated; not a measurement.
{"formula": "K3Sb2Cl9", "space_group": "P-3m1", "property": "relaxed structure and formation energy", "method": {"name": "r²SCAN+rVV10", "program": "dft"}, "notes": ["A learned potential took the relaxation's first steps, and DFT finished it. No distortion of lower symmetry was looked for, except any that an order of spins or orbitals brings, so the crystal may be unstable against one.", "The values with spin–orbit coupling rest on a further run, with no atom moved. All the others leave it out.", "The hull is built from a list of measured and predicted phases of these elements, in the same method. Most of those were relaxed by a learned potential and then loosely by DFT, which in a few left the potential's cell as it was.", "A label such as K1 counts that element's sites, in the structure's order.", "The formation energy is relative to bcc K, rhombohedral Sb and Cl₂ molecules.", "The gap of a halide in r²SCAN+rVV10 is typically 25 to 35% too narrow, by our tests.", "With spin–orbit coupling a gap in r²SCAN+rVV10 is usually too narrow, so it needn't be nearer the real one than the gap without."], "structure": {"cell": {"a": 7.291, "c": 9.137}, "sites": [["K", "1a", 0, 0, 0], ["K", "2d", "1/3", "2/3", 0.349], ["Sb", "2d", "1/3", "2/3", 0.8065], ["Cl", "3e", 0.5, 0, 0], ["Cl", "6i", 0.1674, 0.8326, 0.6559]], "relaxed_in": "r²SCAN+rVV10", "before_relaxation": {"source": "a calculated one from the Open Quantum Materials Database", "space_group": "P-3m1", "cell": {"a": 7.433, "c": 9.19}, "sites": [["K", "1a", 0, 0, 0], ["K", "2d", "1/3", "2/3", 0.3434], ["Sb", "2d", "1/3", "2/3", 0.81], ["Cl", "3e", 0.5, 0, 0], ["Cl", "6i", 0.1696, 0.8304, 0.6589]]}}, "values": {"formation_energy_eV_per_atom": -1.591, "energy_above_hull_meV_per_atom": 55, "cohesive_energy_eV_per_atom": 3.03, "band_gap_eV": 2.32, "gap_is_direct": false, "least_direct_gap_eV": 2.44, "density_g_per_cm3": 2.68, "volume_Å3_per_atom": 30.05, "magnetic_order": "none", "formation_energy_with_spin_orbit_eV_per_atom": -1.585, "band_gap_with_spin_orbit_eV": 2.07, "least_direct_gap_with_spin_orbit_eV": 2.26, "dimensions_of_bonding": 3, "is_polar": false, "nearest_neighbours_Å": {"Sb–Cl": 2.51, "K–Cl": 3.5}, "neighbours": {"K1": "12 Cl (6 at 3.65 and 6 at 3.79 Å) [KCl₁₂ cuboctahedron]", "K2": "12 Cl (3 at 3.50, 6 at 3.65 and 3 at 3.82 Å) [KCl₁₂ cuboctahedron]", "Sb": "6 Cl (3 at 2.51 and 3 at 2.75 Å) [SbCl₆ octahedron, angles 83 to 93°]", "Cl1": "2 Sb at 2.75 Å (180° apart) and 4 K (2 at 3.65 and 2 at 3.82 Å)", "Cl2": "1 Sb at 2.51 Å and 4 K (1 at 3.50, 2 at 3.65 and 1 at 3.79 Å)"}, "lowest_mixture_of_other_formulas": [{"formula": "K2SbCl5", "space_group": "P2_1/c", "share_of_atoms": 0.857, "formation_energy_eV_per_atom": -1.736, "structure_is_from": "the Materials Project"}, {"formula": "SbCl3", "space_group": "Pnma", "share_of_atoms": 0.143, "formation_energy_eV_per_atom": -1.099, "structure_is_from": "the Materials Project"}], "energy_above_that_mixture_meV_per_atom": 55}, "notes_on_the_results": {"notes": ["Through its 6 Cl, Sb shares corners with 3 Sb (Sb–Cl–Sb 180°). That count leaves out K.", "Another structure of this formula, one built by analogy in space group P321, lies 10 meV per atom below the crystal. That structure has a formation energy of −1.601 eV per atom and 30.8 Å³ per atom, and is listed with 14 atoms in its primitive cell. On its own mesh of k-points, that structure's gap is 2.6 eV in r²SCAN+rVV10.", "No moments survive from a start with parallel spins.", "The band gap is indirect, from Γ to a point near k = (0, 0.17, 0.42). The least direct gap lies at Γ. Here k is in the reciprocal axes of the conventional cell."], "on_the_method": {"known_error": "On compounds with a large volume per atom in our tests, it missed measured formation enthalpies by 0.06 eV per atom and volumes by 1.7% on average. Its competing phases and elements may have used any of our builds. Put on one zero, their energies agreed within 0.13 meV per atom in nine of ten, but about one magnetic run in fifty ended in another state."}}, "run_times": {"relaxation_and_ground_state": ["The learned potential PET-MAD, first guess at the structure, which DFT may not use (14 atoms): 9 s on 4 vCPUs (AMD EPYC).", "r²SCAN+rVV10 single point, 2 runs (14 atoms, 18 k-points): 9 s and 12 s (spin-polarised) on 4 vCPUs.", "r²SCAN+rVV10 relaxation (14 atoms, 18 k-points, 9 steps): 21 s on 4 vCPUs (AMD EPYC).", "r²SCAN+rVV10 relaxation (14 atoms, 100 k-points, 2 steps): 18 s on 16 vCPUs (Intel Xeon).", "r²SCAN+rVV10 single point with band energies (14 atoms, 36 k-points, bands at 24 k-points): 8 s on 16 vCPUs (Intel Xeon).", "r²SCAN+rVV10 single point with band energies (14 atoms, 36 k-points, bands at 14 k-points): 17 s on 4 vCPUs (AMD EPYC).", "r²SCAN+rVV10+SOC single point with band energies, 2 runs (14 atoms, 18 k-points): 7 s (bands at 10 k-points) and 16 s (with a search for the band edges over many further k-points) on 16 vCPUs (Intel Xeon).", "Together these used 18 vCPU-minutes."]}}